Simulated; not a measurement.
{"formula": "Sb4O5Br2", "space_group": "P2_1/c", "property": "electric field gradients and quadrupole couplings", "method": {"name": "r²SCAN", "program": "dft", "known_error": "In our tests on 74 crystals, 83 quadrupole couplings of various elements lay typically 10% from the measured ones, and within 25% four times in five, though small ones can be far off."}, "notes": ["The gradients are for atoms at rest. Vzz is the tensor's principal value of largest size. A coupling is the size of eQVzz/h, for the isotope's tabulated quadrupole moment Q (Stone, IAEA, INDC(NDS)-0833, 2021). A site's number counts its element's sites in the structure's order.", "Spin–orbit coupling is left out, which can move the gradients at and beside Sb. In our tests it moved some heavy elements' by next to nothing, and Bi's in Bi₂Se₃ by over half.", "The remaining notes are on the crystal's structure and ground state.", "The gap in r²SCAN is typically 20 to 30% too narrow, by our tests.", "With spin–orbit coupling a gap in r²SCAN is usually too narrow, so it needn't be nearer the real one than the gap without."], "caution": "Some of these results are doubtful; see the notes after them.", "values": {"sites": {"Sb1": {"Vzz_1e21_V_per_m2": -35.3, "asymmetry": 0.42, "isotope": "121Sb", "quadrupole_coupling_size_MHz": 464, "highest_NQR_line_MHz": 135}, "Sb2": {"Vzz_1e21_V_per_m2": -32.0, "asymmetry": 0.26, "isotope": "121Sb", "quadrupole_coupling_size_MHz": 420, "highest_NQR_line_MHz": 124}, "O1": {"Vzz_1e21_V_per_m2": 13.2, "asymmetry": 0.09, "isotope": "17O", "quadrupole_coupling_size_MHz": 8.2, "highest_NQR_line_MHz": 2.46}, "O2": {"Vzz_1e21_V_per_m2": -8.51, "asymmetry": 0.38, "isotope": "17O", "quadrupole_coupling_size_MHz": 5.27, "highest_NQR_line_MHz": 1.54}, "O3": {"Vzz_1e21_V_per_m2": -8.81, "asymmetry": 0.86, "isotope": "17O", "quadrupole_coupling_size_MHz": 5.45, "highest_NQR_line_MHz": 1.48}, "Br": {"Vzz_1e21_V_per_m2": 12.8, "asymmetry": 0.37, "Vzz_axis": "at 13° to its shortest bond (to Sb)", "isotope": "79Br", "quadrupole_coupling_size_MHz": 95.8, "highest_NQR_line_MHz": 49.0}}}, "structure": {"cell": {"a": 6.728, "b": 5.199, "c": 13.48, "beta": 98.48}, "sites": [["Sb", "4e", 0.171, 0.2236, 0.5551], ["Sb", "4e", 0.1942, 0.6103, 0.7993], ["O", "2a", 0, 0, 0], ["O", "4e", 0.0677, 0.0064, 0.4187], ["O", "4e", 0.067, 0.1643, 0.2093], ["Br", "4e", 0.484, 0.2089, 0.8824]], "relaxed_in": "r²SCAN", "starting_structure": "a measured one from the Crystallography Open Database"}, "ground_state": {"method": "r²SCAN", "program": "dft", "energy_above_hull_meV_per_atom": 0, "magnetic_order": "none"}, "notes_on_the_results": {"notes": ["By Löwdin's projections, Br's p orbital along the axis of Vzz holds 1.75 electrons, and the two across it 1.89 each on average. These counts move charge from anions to cations, so they compare only between sites with like neighbours, and to about 0.03 electron. In our tests an imbalance of under 0.2 electron followed the gradient poorly.", "Where the asymmetry is near 1, Vzz's sign and axis say little."]}, "run_times": {"this_property": ["r²SCAN single point with electric field gradients (22 atoms, 105 k-points): 13 s on 16 vCPUs (AMD EPYC).", "r²SCAN single point (22 atoms, 105 k-points): 18 s on 16 vCPUs (AMD EPYC).", "Together these used 8.3 vCPU-minutes."]}}